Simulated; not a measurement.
{"formula": "Bi2Sn2Se5", "space_group": "P-3m1", "property": "Seebeck coefficient against doping and temperature", "of": {"carriers": "electrons"}, "method": {"name": "Boltzmann equation at a constant relaxation time, on r²SCAN's bands with spin–orbit coupling and without rVV10", "program": "The DFT code and BoltzTraP2 26.3.1", "known_error": "In our tests on six undoped semimetals at 300 K, it had the wrong sign in four, and missed the measured coefficients by 9 to 177 μV/K. In later tests with the DFT code on ScAs and WSi₂, whose bands overlap by over 1 eV, it had the right signs, and missed their small coefficients by up to 7 μV/K. In our tests on 18 doped crystals with gaps under 1 eV in r²SCAN, it missed 76 measured coefficients by 24 μV/K in the median, and nine in ten by under 100. Our checks add no k-points between the lines that a note describes, so a value can occasionally be off by several times what they show, above all where many bands cross near an edge, as in a supercell."}, "notes": ["Each mass is that of one parabolic band with as many electrons and the same conductivity or Seebeck coefficient. Those are of the electrons alone, and count the undoped crystal's own among them.", "The values without an axis are for grains of all orientations side by side.", "While one sign of carrier conducts, the coefficient depends on how the relaxation time changes with energy, and not on its length. The second set of values has scattering in proportion to the density of states, which in doped crystals missed measurements by more, nearly always falling short, and sometimes had the wrong sign.", "Doping only moves the Fermi level in the static crystal's bands, which is crude at 10²¹ per cm³. Phonon drag and polarons are left out, and whether the crystal can be so doped or so heated isn't calculated.", "The remaining notes are on the crystal's structure and ground state.", "Without spin–orbit coupling, the gap in r²SCAN+rVV10 of a compound of Pb, Bi or Po can be far wider than the real one, as it is in PbTe and Bi₂Te₃.", "With spin–orbit coupling a gap in r²SCAN+rVV10 is usually too narrow, so it needn't be nearer the real one than the gap without."], "caution": "Some of these results are doubtful; see the notes after them.", "values": {"net_doping_per_cm3": [1e+18, 1e+19, 1e+20, 1e+21], "seebeck_coefficient_microvolt_per_K": {"300 K": [76, -64, -75, null], "600 K": [115, 83, -90, null], "900 K": [92, 81, -27, null]}, "seebeck_coefficient_with_scattering_by_density_of_states_microvolt_per_K": {"300 K": [-56, -36, -22, null], "600 K": [-35, -36, -56, null], "900 K": [-55, -56, -69, null]}, "seebeck_coefficient_by_axis_microvolt_per_K": {"a": {"300 K": [17, -93, -82, null], "600 K": [62, 28, -108, null], "900 K": [48, 36, -58, null]}, "c": {"300 K": [206, 48, 30, null], "600 K": [263, 258, 124, null], "900 K": [253, 252, 206, null]}}, "conductivity_over_relaxation_time_1e18_per_ohm_m_s": {"300 K": [0.84, 1.0, 4.2, null], "600 K": [3.1, 3.0, 4.5, null], "900 K": [6.4, 6.3, 6.6, null]}, "conductivity_over_relaxation_time_by_axis_1e18_per_ohm_m_s": {"a": {"300 K": [0.86, 1.2, 5.8, null], "600 K": [3.5, 3.5, 6.3, null], "900 K": [7.6, 7.5, 8.7, null]}, "c": {"300 K": [0.79, 0.63, 0.84, null], "600 K": [2.5, 2.2, 1.0, null], "900 K": [4.1, 3.9, 2.4, null]}}, "undoped_seebeck_coefficient_microvolt_per_K": {"300 K": 98, "600 K": 118, "900 K": 93}, "undoped_seebeck_coefficient_with_scattering_by_density_of_states_microvolt_per_K": {"300 K": -57, "600 K": -34, "900 K": -55}, "undoped_seebeck_coefficient_by_axis_microvolt_per_K": {"a": {"300 K": 38, "600 K": 66, "900 K": 49}, "c": {"300 K": 220, "600 K": 264, "900 K": 253}}, "undoped_conductivity_over_relaxation_time_1e18_per_ohm_m_s": {"300 K": 0.85, "600 K": 3.2, "900 K": 6.4}, "undoped_conductivity_over_relaxation_time_by_axis_1e18_per_ohm_m_s": {"a": {"300 K": 0.85, "600 K": 3.5, "900 K": 7.6}, "c": {"300 K": 0.84, "600 K": 2.5, "900 K": 4.2}}, "undoped_carriers_of_each_sign_per_cm3": {"300 K": 4.5e+18, "600 K": 2.7e+19, "900 K": 7.2e+19}, "fermi_level_above_the_conduction_band_bottom_eV": {"300 K": [0.03, 0.06, 0.18, null], "600 K": [0.06, 0.07, 0.17, null], "900 K": [0.1, 0.1, 0.17, null]}, "conductivity_mass_in_electron_masses": {"300 K": [0.3, 0.35, 0.68, null], "600 K": [0.55, 0.56, 0.68, null], "900 K": [0.68, 0.68, 0.72, null]}, "seebeck_mass_in_electron_masses": {"300 K": [0.24, 0.26, 0.56, null], "600 K": [0.42, 0.43, 0.53, null], "900 K": [0.51, 0.52, 0.54, null]}, "highest_power_factor_over_relaxation_time_1e10_W_per_m_K2_s": {"300 K": 2.6, "600 K": 8.3, "900 K": 23}, "doping_at_that_power_factor_per_cm3": {"300 K": 2e+20, "600 K": 6e+20, "900 K": 7e+20}, "seebeck_coefficient_at_that_power_factor_microvolt_per_K": {"300 K": -64, "600 K": -63, "900 K": -97}, "gap_of_these_bands_eV": 0.02}, "structure": {"cell": {"a": 4.182, "c": 16.697}, "sites": [["Bi", "2c", 0, 0, 0.3261], ["Sn", "2d", "1/3", "2/3", 0.1061], ["Se", "1a", 0, 0, 0], ["Se", "2d", "1/3", "2/3", 0.4173], ["Se", "2d", "1/3", "2/3", 0.7904]], "relaxed_in": "r²SCAN+rVV10", "starting_structure": "a calculated one, made by putting other elements into a structure from the Materials Project or the Crystallography Open Database and relaxing it with the learned potential PET-OMat"}, "ground_state": {"method": "r²SCAN+rVV10", "program": "dft", "energy_above_hull_meV_per_atom": 18, "magnetic_order": "none"}, "notes_on_the_results": {"notes": ["The undoped crystal's own electrons and holes change the coefficient by 10 μV/K or more up to 10¹⁹ per cm³ at 300 K, up to 10²⁰ at 600 K and up to 10²⁰ at 900 K, and the second set's often at heavier doping and lower temperature too. Those values, of which some even have their sign reversed, hang on the gap, and on giving electrons and holes the same relaxation time. r²SCAN usually makes a gap too narrow. HSE06 gives these bands a gap of 0.14 eV.", "The bands have a gap of 0.02 eV, against a gap of 0.46 eV without spin–orbit coupling. A narrow gap or an overlap can change much with the method, and these results with it.", "The sums count the calculated bands' states within 1.2 eV of the band edges, with BoltzTraP2's limit on the Fermi function's argument (fd._FD_XMAX) set to 60. For the second set, our script finds the mean squared velocity at each energy in bins of 0.005 meV, on up to eight randomly shifted k-meshes.", "BoltzTraP2 interpolated the bands from 2,610 k-points that symmetry leaves distinct, and misses further points near the edges by about 1 meV. The crystal's lattice planes lie up to 16.7 Å apart, so each k-point near a band edge was put on a line of 16 across the zone, at right angles to those planes. As a check, the sums were repeated with lines of half as many, and with a Fourier series that is smoother from one line to the next, and on a coarser mesh of the interpolated bands, each time with other random shifts. That changes the given tables of Seebeck coefficients and conductivities by 1% or less, with a coefficient's size taken as at least 86 μV/K and at most 500.", "The undoped values hang on the gap, and the coefficient above all on the assumption that electrons and holes have the same relaxation time. At 300, 600 and 900 K the two sets disagree even in its sign, so the bands alone don't settle it.", "A null Seebeck coefficient at one doping is where the Fermi level would lie over 0.5 eV beyond the gap, which wasn't calculated.", "The highest power factor is sought among the dopings of 10¹⁷ to 10²¹ per cm³ that give the coefficient the carriers' own sign, and leave the Fermi level within 0.5 eV of the gap. At 600 and 900 K it is still rising at one of those limits. At 300, 600 and 900 K its coefficient is under 100 μV/K in size, so the carriers' own conduction of heat would leave a poor thermoelectric."]}, "run_times": {"this_property": ["r²SCAN single point, 2 runs (9 atoms): 7 s (36 k-points) and 12 s (225 k-points) on 4 vCPUs (AMD EPYC).", "r²SCAN single point with band energies (9 atoms, 144 k-points, bands at 95 k-points): 14 s on 16 vCPUs (AMD EPYC).", "r²SCAN single point with band energies (9 atoms, 144 k-points, bands at 46 k-points): 19 s on 4 vCPUs (AMD EPYC).", "r²SCAN+SOC single point with band energies, 3 runs (9 atoms, 98 k-points): from 13 s (bands at 27 k-points) to 78 s (bands at 225 k-points) on 16 vCPUs, summing to 2.1 min.", "r²SCAN+SOC single point with band energies, 10 runs (9 atoms, 98 k-points): from 44 s (bands at 227 k-points) to 4.2 min (bands at 228 k-points) on 16 vCPUs (Intel Xeon), summing to 20 min.", "BoltzTraP2, band interpolation and Boltzmann transport, 4 runs (9 atoms, 7 bands): from 14 s (1,314 irreducible k-points) to 82 s (2,610 irreducible k-points) on 4 vCPUs (AMD EPYC), summing to 4.0 min.", "Together these used 6.2 vCPU-hours."]}}